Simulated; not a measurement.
{"formula": "V7S12", "space_group": "C2/m", "property": "surface energy and work function", "of": {"face": "(0 0 1)", "termination": "3 S, with 3 V at 1.45 Å, 3 S at 2.92 Å and V at 4.44 Å beneath it as cut"}, "method": {"name": "r²SCAN+rVV10 on a slab", "program": "dft", "known_error": "In our r²SCAN tests on four faces of Fe and Ni, work functions were 0.25 to 1.0 eV too low, and Fe's mean surface energy matched measurement; other magnets' are untested."}, "notes": ["The slab was started in the crystal's magnetic order, and no other was tried at the face.", "The surface stress is rough: in our test on one face of a metal, it went from 0.8 to 1.9 N/m with the mesh and the thickness.", "Layers, chains or molecules can stay where the learned potential left them, with forces under the limit, so the outer atoms' moves are unsure.", "The moments are sizes, for each element's outermost atoms, however deep those lie. Each is within a sphere whose radius is about 0.4 of its atom's shortest bond, so a change in that bond at the face changes the value by that alone.", "The cut breaks no bond between nearest neighbours.", "The slab is bare and stoichiometric. A learned potential (PET-OMat) chose its cut and starting positions, from which r²SCAN+rVV10 relaxed it. A reconstruction may have been missed, and no other thickness was tried.", "The remaining notes are on the crystal's structure and ground state.", "Without a U, r²SCAN+rVV10 can turn an insulating sulfide or selenide with moments into a metal, as r²SCAN did GaV₄S₈ in our tests, though most such metals had no gap in HSE06 either.", "r²SCAN+rVV10 can give a metal moments that are too large, or that the real one lacks, and can choose the wrong order.", "r²SCAN's large moments on V made several metals' volumes over 5% too large in our tests."], "structure": {"cell": {"a": 5.541, "b": 9.579, "c": 12.07, "beta": 98.89}, "sites": [["V", "2a", 0, 0, 0], ["V", "4i", 0.0817, 0, 0.2514], ["V", "8j", 0.0864, 0.3325, 0.2507], ["S", "4i", 0.2086, 0, 0.6271], ["S", "4i", 0.2899, 0, 0.8728], ["S", "8j", 0.2087, 0.166, 0.128], ["S", "8j", 0.209, 0.3348, 0.6277]], "relaxed_in": "r²SCAN+rVV10", "starting_structure": "a guess, made by putting other elements into another crystal's structure, and relaxing or resizing it with learned potentials", "slab": {"atoms": 38, "thickness_A": 11.9, "surface_cell": {"a": 5.54, "b": 9.58, "gamma": 90.0}}}, "values": {"surface_energy_J_per_m2": 0.21, "cleavage_energy_meV_per_A2": 26.1, "work_function_eV": 6.15, "tensile_surface_stress_averaged_over_directions_N_per_m": 0.0, "outer_atoms_move_out_from_slab_middle_A": {"S": 0.01}, "moment_within_spheres_of_topmost_atoms_μB": {"V": {"least": 0.01, "greatest": 0.73}}, "their_moment_within_spheres_in_the_crystal_μB": {"V": {"least": 0, "greatest": 0.71}}}, "ground_state": {"method": "r²SCAN+rVV10", "program": "dft", "energy_above_hull_meV_per_atom": 33, "magnetic_order": "antiferromagnetic"}, "run_times": {"this_property": ["The learned potential PET-OMat, first guess at the structure, which DFT may not use (38 atoms): 9 s on 4 vCPUs (AMD EPYC).", "The learned potential PET-OMat, screening and relaxations of candidate slabs, 2 runs: 96 s (at most 96 atoms, 4 faces) and 8.3 min (at most 163 atoms, 11 faces) on 16 vCPUs (AMD EPYC).", "r²SCAN+rVV10 relaxation in a fixed cell (38 atoms, 28 k-points, spin-polarised, cell with vacuum, 4 steps): 34 s on 16 vCPUs (AMD EPYC).", "r²SCAN+rVV10 single point, 2 runs (38 atoms, spin-polarised): 47 s (60 k-points, cell with vacuum) and 1.8 min (360 k-points) on 16 vCPUs (AMD EPYC).", "Together these used 3.5 vCPU-hours."]}}